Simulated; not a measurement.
{"formula": "Rh4Zn3Ge", "space_group": "P4/mmm", "property": "plasma frequency and Fermi velocity", "method": {"name": "r²SCAN", "program": "The DFT code and BoltzTraP2 26.3.1", "known_error": "In our tests on 28 metals, its plasma frequencies missed the measured ones by 13% in the median and were mostly too high, most of all in the magnets Fe and FeSn, at 1.7 and 2.6 times the measured."}, "notes": ["BoltzTraP2 interpolated the bands from 189 irreducible k-points. The sums over the Fermi surface are at 300 K, without spin–orbit coupling. The plasma frequency is Drude's, unscreened. All electrons are taken to have one mean free path λ, which isn't calculated. Correlations that make electrons heavier are left out."], "structure": {"cell": {"a": 4.223, "c": 5.974}, "sites": [["Rh", "4i", 0, 0.5, 0.256], ["Zn", "1a", 0, 0, 0], ["Zn", "1b", 0, 0, 0.5], ["Zn", "1c", 0.5, 0.5, 0], ["Ge", "1d", 0.5, 0.5, 0.5]], "relaxed_in": "r²SCAN", "starting_structure": "a calculated one from the Open Quantum Materials Database"}, "values": {"plasma_frequency_eV": 5.66, "rms_fermi_velocity_1e5_m_per_s": 7.63, "resistivity_times_mean_free_path_1e-16_ohm_m2": 12.4, "lowest_plasma_frequency_eV": 5.46, "highest_plasma_frequency_eV": 5.76, "resistivity_times_mean_free_path_along_best_axis_1e-16_ohm_m2": 12.0, "resistivity_times_mean_free_path_along_worst_axis_1e-16_ohm_m2": 13.1}, "ground_state": {"method": "r²SCAN", "program": "dft", "energy_above_hull_meV_per_atom": 11, "magnetic_order": "none"}, "notes_on_the_results": {"notes": ["The plasma frequency is 5.76 eV in the ab plane and 5.46 along c, with a root mean square of 5.66. On their own k-mesh, these sums have 0.28 states per eV and atom at the Fermi level.", "The resistivity times λ is 12.0 × 10⁻¹⁶ Ω m² in the ab plane and 13.1 along c, with a harmonic mean of 12.4.", "The remaining notes are on the crystal's structure and ground state.", "The crystal lies 11 meV per atom above another structure of this formula, one built by analogy with a form of Rh₄Zn₃In, in space group R-3m."]}, "run_times": {"this_property": ["r²SCAN single point with band energies, 2 runs (8 atoms, 392 k-points): 10 s (bands at 75 k-points) and 11 s (bands at 189 k-points) on 4 vCPUs (AMD EPYC).", "r²SCAN single point with band energies (8 atoms, 392 k-points, bands at 320 k-points): 17 s on 16 vCPUs (AMD EPYC).", "BoltzTraP2, band interpolation and Boltzmann transport, 2 runs (8 atoms, 7 bands): 13 s (189 irreducible k-points) and 15 s (75 irreducible k-points) on 4 vCPUs (AMD EPYC).", "Together these used 7.8 vCPU-minutes."]}}